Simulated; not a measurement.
{"subject": "Segregation of O as an interstitial to the coincidence interface of Al-terminated θ-CuAl2(001) with TiN(001)", "series": ["Guests as interstitials at the coincidence interface of Al-terminated θ-CuAl2(001) with TiN(001), in which the guest changes", "O as an interstitial at the interfaces of CuAl2 (θ phase), in which the other material or the faces that meet changes"], "method": "Plane-wave PAW r²SCAN, at a cutoff of 540 eV, with no spin–orbit coupling, zero-point energy or entropy. The periodic cell has 136 sites and one guest for every 0.72 nm² of the interface, 8.5 Å from its images. Its size is fixed, and its second interface, whose atoms are held, is 15.1 Å away across the CuAl2. The learned potential PET-MAD proposed forms at the interface from 53 starts. r²SCAN relaxed 2 of those forms, mostly the likeliest to be lowest. The perfect crystal, in a cell of 96 sites, was searched likewise. Throughout, the perfect crystal included, the guest is an added atom. It may prefer another sort of site, which isn't compared here. A guest beside a vacancy wasn't tried, and a large one may lie lower there. Nor was it tried on the sites of the TiN or inside that, where it may lie lower. Relaxations ran to 0.015 eV/Å, looser than the program's default, on 5 k-points with a Gaussian smearing of 0.25 eV. Each energy is a single point on 35 k-points, at a smearing of 0.15 eV, with a search for lower electronic states, extrapolated to no smearing. In those the program solves a few k-points and interpolates to the rest, which isn't its default, and the search's trials take a coarser mesh. The other cells' meshes are about as dense. The other methods are such single points on r²SCAN's lowest structures, scaled to their own volume of CuAl2: PBEsol (510 eV, lengths × 1.0011) and RPBE (510 eV, lengths × 1.0199). Neighbours are an element's atoms up to 1.25 times as far as its nearest. A Bader charge is left out where the program warned that the basins are ill-defined. A segregation energy is a form's energy less that of the guest's lowest form in the perfect crystal, so a negative one means that the interface binds it. Whether the guest would dissolve or precipitate isn't tested.", "known_errors": "In our tests on 6 cases at interfaces, twice the area moved the lowest segregation energy by 0.04 eV on average (8% of the mean size, and at most 0.11 eV), and the change in the work of separation by 0.07 eV on average (8% of the mean size, and at most 0.18 eV). Harder searches on other potentials found a form over 0.05 eV lower, in the bulk or at the interface, in none of 20 random cases, and on the faces in 4 of 20. None of those tests had a compound wire or SiO2. An added guest in a conducting compound has many forms. ", "lab_check": "Too few measurements could be compared to pass or fail our segregation energies at interfaces. Against the only one, a loosely measured enthalpy at Al's interface with Al₂O₃, r²SCAN bound the guest too weakly, by 57% of the measured size.", "clean_interface": {"method": "r²SCAN", "surface_cells_of_wire_and_partner": [1, 4], "angle_between_their_shortest_lattice_vectors_deg": 0.0, "wire_strain_percent": 0, "partner_principal_strains_percent": [0.3, 0.3], "wire_thickness_A": 15.1, "partner_thickness_A": 8.5, "wire_atoms_in_a_full_layer": 12, "wire_atoms_added_at_the_interface": 0, "wires_outer_layers": [{"atoms": 8, "spacing_from_the_partners_first_layer_A": 2.02}, {"atoms": 4, "spacing_from_the_partners_first_layer_A": 3.23}], "pairs_across_the_interface": {"Al-N": {"shortest_A": 1.96, "within_2.3_A": {"pairs_per_nm2": 11.1, "mean_A": 1.96}}, "Al-Ti": {"shortest_A": 2.92, "within_3.37_A": {"pairs_per_nm2": 44.4, "mean_A": 2.97}}, "Cu-N": {"shortest_A": 3.82}, "Cu-Ti": {"shortest_A": 3.28, "within_3.5_A": {"pairs_per_nm2": 5.6, "mean_A": 3.28}}}, "work_of_separation_J_m2": 1.68, "work_of_adhesion_against_a_perfect_face_J_m2": 1.68, "work_of_parting_one_layer_within_the_wire_J_m2": 2.53, "found_by": "learned potentials' searches over translations and the number of the wire's formula units, with the lowest forms relaxed in r²SCAN. The orientation and termination were chosen, and the interface was kept sharp."}, "in_the_perfect_crystal": [{"form": "interstitial", "r²SCAN": {"nearest_site_of_the_clean_cell_A": 1.81, "guest_to_neighbours_A": {"Al": [1.92, 1.92, 1.92, 1.92]}, "guest_Voronoi_volume_A3": 10.5, "largest_move_of_the_host_A": 0.2}}], "at_the_interface": [{"form": "interstitial, 0.9 Å from the plane", "such_places_per_nm2": 5.55, "r²SCAN": {"nearest_site_of_the_clean_cell_A": 1.94, "guest_to_neighbours_A": {"Al": [1.89, 1.89, 1.96], "Ti": [2.02]}, "guest_Voronoi_volume_A3": 10.4, "largest_move_of_the_host_A": 0.54, "guest_Bader_charge_e": -1.75, "segregation_energy_eV": -0.26}}, {"form": "interstitial, 3.1 Å from the plane", "such_places_per_nm2": 5.55, "r²SCAN": {"nearest_site_of_the_clean_cell_A": 1.44, "guest_to_neighbours_A": {"Al": [1.75, 1.75, 1.83]}, "guest_Voronoi_volume_A3": 11.2, "largest_move_of_the_host_A": 1.09, "segregation_energy_eV": 0.49}}], "lowest_form": {"segregation_energy_eV": {"r²SCAN": -0.26, "PBEsol": -0.35, "RPBE": -0.29}, "agreement": "The methods agree on the sign. In r²SCAN, PBEsol and RPBE the interface binds the guest. They span 0.09 eV, or 26% of the largest."}, "cohesion": {"method": "The cell is parted between its two materials by 13 Å of vacuum, with a dipole correction, and relaxed. The change in the work of separation is the guest's energy on the faces less that in its lowest form at the interface (Rice and Wang's measure), so a positive one strengthens it and a negative one embrittles it. This is ideal brittle parting, with no plasticity, and it matters only as far as the guest gathers there. r²SCAN relaxed 4 of the potential's forms on the faces. The two materials stay joined at the cell's second interface.", "lab_check": "This sort missed its lab check, of the sign of a guest's effect on adhesion. With the guest in the lowest form that counted on either face, r²SCAN (in some cases r²SCAN+rVV10) had the right sign in 12 of 13 cases where it lowers a measured adhesion, and in 6 of 11 where it raises one (3 of 11 before we found values on oxides' faces unsound, and stopped counting them). With the guest kept on the wire's face those were 9 of 13 and 9 of 11. Most of the measurements are loose, and a bare face can be far more reactive than a real one.", "with_the_guest_on_the_face_of_the_wire": {"form": "added, 1.0 Å beyond the outermost plane of the face of CuAl2", "r²SCAN": {"guest_to_neighbours_A": {"Al": [1.82, 1.82, 1.95]}, "largest_move_of_the_host_A": 0.57, "guest_Bader_charge_e": -1.81, "change_in_work_function_eV": -0.01, "segregation_energy_eV": -0.59}, "change_in_work_of_separation_eV_per_guest": {"r²SCAN": -0.33, "PBEsol": -0.29, "RPBE": -0.42}, "at_this_coverage": {"r²SCAN": {"J_m2": -0.07, "percent_of_the_clean_work": -4.4}}, "agreement": "The methods agree on the sign. In r²SCAN, PBEsol and RPBE it lowers the work of separation of the interface. They span 0.13 eV, or 31% of the largest."}, "with_the_guest_on_the_face_of_the_other_material": {"form": "added, 2.1 Å beyond the outermost plane of the face of TiN", "r²SCAN": {"guest_to_neighbours_A": {"Ti": [1.63]}, "largest_move_of_the_host_A": 0.64, "guest_Bader_charge_e": -0.95, "change_in_work_function_eV": 1.42, "segregation_energy_eV": 0.77}, "change_in_work_of_separation_eV_per_guest": {"r²SCAN": 1.02, "PBEsol": 1.34, "RPBE": 0.71}, "at_this_coverage": {"r²SCAN": {"J_m2": 0.23, "percent_of_the_clean_work": 13.5}}, "agreement": "The methods agree on the sign. In r²SCAN, PBEsol and RPBE it raises the work of this parting, which isn't the easiest. They span 0.63 eV, or 47% of the largest."}}, "structure": {"about": "The lowest form at the interface, relaxed in r²SCAN, in Å, from the guest outwards. The interface is normal to z.", "cell": [[6.001, 6.001, 0.0], [-6.001, 6.001, 0.0], [0.0, 0.0, 23.593]], "atoms": "O 0.00 0.00 0.00; Al 1.13 -1.49 -0.21; Al -1.49 1.13 -0.21; Al 1.38 1.38 -0.16; Ti -0.19 -0.20 2.00; N 1.34 1.34 1.82; N 1.32 -1.66 1.76; N -1.66 1.32 1.76; N -1.68 -1.68 1.73; Al -2.07 -2.07 -0.31; Al 0.81 0.80 -2.83; Al -1.10 -1.10 -2.74; Cu -0.17 2.85 -1.39; Cu 2.85 -0.17 -1.39; Ti -0.17 2.82 1.93; Ti 2.82 -0.18 1.93; Cu -3.18 -0.17 -1.36; Cu -0.17 -3.18 -1.36; Ti -3.14 -0.20 1.89; Ti -0.19 -3.14 1.90; Al -2.20 1.89 -2.74; Al 1.90 -2.20 -2.74; N -0.17 -0.17 4.00; Ti 1.35 1.35 3.96; Ti 2.83 2.84 1.94; Ti -1.68 1.34 3.95; Ti 1.34 -1.68 3.95; Al -1.81 4.19 -0.18; Al 4.43 1.18 -0.16; Al 1.17 4.44 -0.17; Ti -1.68 -1.69 3.94; Ti 2.82 -3.18 1.92; Al -4.58 1.42 -0.16; Cu -0.15 2.86 -3.89; Cu 2.86 -0.16 -3.89; N 1.32 4.33 1.81; N 4.33 1.31 1.81; N -0.17 2.83 3.97; N 2.83 -0.17 3.97; N -1.68 4.32 1.79; Cu -3.15 -0.15 -3.87; Cu -0.15 -3.16 -3.87; Al 1.90 3.79 -2.76; Al 3.79 1.90 -2.76; N -3.17 -0.17 3.96; N -0.17 -3.17 3.96; N 1.33 -4.67 1.80; Al -1.11 0.80 -5.10; Al 0.81 -1.12 -5.10; N 2.83 2.83 3.97; Al -1.10 4.90 -2.76; Al 1.90 1.90 -5.13; N -3.17 2.83 3.96; Al -5.21 0.79 -2.76; Al -2.19 -2.19 -5.10; Ti 1.32 4.34 3.94; Ti 4.34 1.32 3.94; Ti -0.16 -0.17 6.06; Ti -1.67 4.33 3.93; Ti -0.17 5.83 1.92; Ti -4.67 1.33 3.93; N 1.34 1.33 6.11; N -1.67 1.33 6.11; N 1.34 -1.67 6.11; N -1.66 -1.67 6.11; Ti -0.16 2.83 6.08; Ti 2.83 -0.17 6.08; Al -2.20 3.80 -5.11; Al -4.11 1.89 -5.10; Ti -3.16 -0.17 6.08; Ti -0.17 -3.17 6.08; Cu -0.15 2.85 -6.31; Cu 2.85 -0.16 -6.31; Cu -3.15 -0.16 -6.30; Cu -0.15 -3.16 -6.30; N -0.17 5.83 3.96; Al 0.81 4.89 -5.11; Al 4.90 0.80 -5.11; Ti 2.84 2.83 6.07; Ti -3.17 2.83 6.06; N 1.34 4.33 6.11; N 4.34 1.33 6.11; Al 0.81 0.80 -7.52; N -1.66 4.33 6.10; Al -1.12 -1.12 -7.52; N -4.67 1.33 6.10; Al -2.19 1.88 -7.52; Al 1.88 -2.19 -7.51; N -0.16 -0.17 8.15; Ti 1.33 1.32 8.18; Ti -0.16 5.83 6.07; Ti -1.67 1.34 8.18; Ti 1.35 -1.68 8.18; Ti -1.65 -1.66 8.18; Al 1.89 3.81 -7.52; Al 3.81 1.88 -7.52; N -0.16 2.83 8.17; N 2.84 -0.17 8.17; N -3.16 -0.17 8.17; N -0.16 -3.17 8.17; Al -1.12 4.88 -7.52; N 2.84 2.83 8.15; Cu -0.15 2.84 -8.71; Cu 2.85 -0.16 -8.71; Al -5.19 0.81 -7.51; N -3.16 2.83 8.15; Cu -3.16 -0.16 -8.70; Cu -0.15 -3.16 -8.70; Ti 1.35 4.32 8.18; Ti 4.33 1.34 8.18; Ti -1.65 4.34 8.18; Ti -4.67 1.32 8.18; Al -1.11 0.80 -9.91; Al 0.80 -1.12 -9.92; N -0.16 5.83 8.15; Al 1.89 1.88 -9.91; Al -2.20 -2.21 -9.91; Cu -0.16 2.83 10.08; Cu 2.84 -0.17 10.08; Cu -3.16 -0.17 10.08; Cu -0.16 -3.17 10.08; Al -2.20 3.79 -9.91; Al -4.11 1.88 -9.92; Al 0.80 4.88 -9.91; Al 4.89 0.80 -9.91; Al 0.83 0.83 11.28; Al -1.16 -1.16 11.28; Cu -0.16 2.84 -11.11; Cu 2.84 -0.16 -11.11; Cu -3.16 -0.16 -11.10; Cu -0.16 -3.16 -11.10; Al -2.17 1.84 11.28; Al 1.84 -2.17 11.28; Al 1.84 3.83 11.28; Al 3.83 1.84 11.28; Al -1.16 4.84 11.28; Al -5.17 0.83 11.28"}, "run_times": ["relaxations with the learned potential PET-MAD, which propose the guest's sites, 3 runs (96 to 136 atoms): 102 to 400 s each on 16 vCPUs (AMD EPYC, Intel Xeon).", "r²SCAN relaxation, 15 runs (96 to 137 atoms): 90 to 892 s each on 8 vCPUs (AMD EPYC, Intel Xeon).", "r²SCAN single point, with a search for lower electronic states, in the DFT code, 2 runs (96 to 97 atoms): 303 to 489 s each on 8 vCPUs (AMD EPYC).", "PBEsol stresses of the perfect crystal, for its lattice, in the DFT code (6 atoms): 51 s on 16 vCPUs (AMD EPYC).", "PBEsol single point, with a search for lower electronic states, in the DFT code, 2 runs (96 to 97 atoms): 140 to 204 s each on 8 vCPUs (AMD EPYC).", "RPBE stresses of the perfect crystal, for its lattice, in the DFT code (6 atoms): 49 s on 16 vCPUs (AMD EPYC).", "RPBE single point, with a search for lower electronic states, in the DFT code, 2 runs (96 to 97 atoms): 136 to 281 s each on 8 vCPUs (AMD EPYC).", "r²SCAN single point, with a search for lower electronic states, in the DFT code, 4 runs (136 to 137 atoms): 674 to 806 s each on 16 vCPUs (AMD EPYC, Intel Xeon).", "PBEsol single point, with a search for lower electronic states, in the DFT code, 2 runs (136 to 137 atoms): 301 to 378 s each on 16 vCPUs (AMD EPYC, Intel Xeon).", "RPBE single point, with a search for lower electronic states, in the DFT code, 2 runs (136 to 137 atoms): 209 to 440 s each on 16 vCPUs (AMD EPYC, Intel Xeon).", "r²SCAN single point, with a search for lower electronic states, in the DFT code, 2 runs (137 atoms): 51 to 52 s each on one H200.", "PBEsol single point, with a search for lower electronic states, in the DFT code, 3 runs (136 to 137 atoms): 28 to 29 s each on one H200.", "RPBE single point, with a search for lower electronic states, in the DFT code, 3 runs (136 to 137 atoms): 26 to 27 s each on one H200."]}